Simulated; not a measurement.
{"material": "amorphous Ni₆₃Ir₂₈P₉", "nominal_atomic_percent": {"Ir": 28.0, "Ni": 63.0, "P": 9.0}, "how_its_cells_were_made": "The learned potential PET-MAD-S 1.6 cooled 6 melts of about 100 atoms (starting temperature 1800 to 2200 K) at 20 to 24 K/ps, with its pressure corrected to DFT's, to 45% of their starting temperature, and then to 300 K in a few ps. VASP, in r²SCAN at one k-point, without spin, then relaxed each glass's atoms and volume at 0 K. So fast a quench leaves more disorder than a real glass has, and the composition may really crystallise or unmix.", "cell": "Number 6 of 6. One cell's values scatter about the glass's.", "atoms_in_the_cell": {"Ir": 29, "Ni": 65, "P": 9}, "structure": {"method": "A learned potential's quench, relaxed in r²SCAN by VASP.", "cubic_cell_side_angstrom": 10.707, "positions_angstrom": {"Ir": [[2.09, 8.47, 5.44], [9.49, 0.05, 0.26], [8.84, 8.72, 3.78], [6.47, 3.98, 10.63], [2.3, 10.23, 3.21], [4.0, 1.52, 3.31], [4.36, 3.19, 1.44], [3.44, 5.75, 1.63], [3.12, 1.84, 10.09], [4.92, 0.03, 9.52], [4.23, 7.13, 6.18], [6.78, 7.56, 6.91], [9.71, 3.29, 6.72], [9.58, 1.86, 8.92], [2.97, 7.08, 10.14], [0.76, 6.91, 7.36], [10.3, 2.48, 1.66], [0.95, 0.31, 9.57], [0.63, 9.57, 7.31], [3.55, 4.46, 9.98], [6.02, 3.24, 6.53], [5.45, 0.85, 7.12], [1.01, 5.39, 9.93], [1.84, 0.57, 5.67], [3.18, 3.16, 7.76], [7.29, 7.61, 0.52], [0.64, 8.26, 9.61], [4.15, 8.47, 3.95], [2.92, 4.04, 3.63]], "Ni": [[6.89, 8.95, 9.06], [9.68, 5.25, 8.43], [8.39, 6.68, 5.21], [0.03, 9.95, 4.82], [6.65, 10.3, 0.6], [2.84, 9.57, 10.08], [9.6, 6.54, 10.47], [2.96, 5.81, 7.88], [7.29, 6.02, 9.1], [1.86, 3.82, 1.23], [6.44, 7.39, 4.1], [8.51, 0.44, 4.73], [6.4, 1.93, 2.38], [0.65, 8.41, 3.06], [9.1, 10.15, 8.43], [10.47, 0.09, 2.65], [10.43, 5.06, 1.61], [9.07, 7.66, 8.2], [3.8, 4.66, 5.89], [1.46, 5.4, 5.35], [5.3, 2.6, 8.9], [1.56, 1.85, 3.48], [4.17, 10.5, 5.28], [5.56, 10.31, 3.03], [7.89, 5.12, 6.92], [5.29, 6.17, 10.64], [2.21, 6.76, 3.53], [0.81, 2.89, 10.02], [5.99, 5.21, 2.14], [7.88, 3.2, 4.8], [9.33, 3.93, 10.38], [1.66, 1.16, 1.2], [8.07, 0.0, 2.39], [3.92, 0.01, 1.23], [4.95, 8.59, 10.64], [7.86, 1.56, 6.82], [4.89, 9.24, 7.33], [7.68, 3.4, 8.52], [4.47, 5.98, 3.89], [5.46, 3.65, 4.03], [8.01, 1.98, 0.51], [1.06, 9.58, 1.01], [6.03, 5.53, 5.65], [9.76, 4.96, 4.14], [2.77, 8.37, 7.94], [10.18, 2.34, 4.47], [8.94, 9.11, 6.22], [5.33, 4.98, 8.09], [1.56, 3.05, 5.67], [6.17, 1.33, 4.74], [1.09, 6.95, 1.2], [3.04, 8.37, 1.66], [10.1, 0.82, 6.53], [7.26, 0.91, 9.14], [6.55, 9.55, 5.18], [4.93, 7.28, 8.59], [8.51, 6.44, 2.62], [1.11, 1.9, 7.71], [3.04, 0.28, 7.83], [5.23, 7.5, 2.0], [8.11, 3.93, 2.31], [9.69, 8.36, 1.45], [3.88, 2.23, 5.61], [10.64, 7.38, 5.02], [1.06, 4.32, 7.69]], "P": [[8.97, 8.72, 10.1], [10.03, 5.54, 6.23], [7.22, 10.05, 7.2], [7.28, 5.17, 3.95], [8.54, 1.93, 3.09], [0.67, 3.91, 3.25], [5.82, 1.66, 0.24], [8.04, 5.42, 0.69], [6.97, 8.79, 2.45]]}}, "density": {"method": "The volume that VASP's r²SCAN gave after the learned potential's quench.", "known_error": "Against 31 measured amorphous metals it was 3% high on average, and its root-mean-square error in a change was 9%.", "g_per_cm3": 13.1}, "resistivity": {"method": "Calculated by the Kubo–Greenwood formula, in r²SCAN without spin, by our plane-wave PAW DFT code, at 500 eV on a shifted 3×3×3 mesh. The formula's delta function is broadened to a half-width of 0.1 eV at 1/e of its height. The conductivity is averaged over the axes. The structure is VASP's relaxed one, with no thermal motion, so the temperature enters only by the Fermi function. Spin–orbit coupling, localisation beyond the cell, and a real sample's impurities, voids and surfaces are left out.", "known_error": "It narrowly missed our bar on 93 measured amorphous metals with under 40% of Mn, Fe and Co. It was about 10% low on average, and the root-mean-square error of the logarithm was 26% (32% among films), against 53% for one constant. By a split made afterwards, the 71 that are based on transition metals give 21% against 28%, with 83% of clearly different pairs in the right order, where our bar is 85%. All ten that measure over 300 µΩ cm came out at 0.4 to 0.7 of that. Only one of the 93 held nitrogen, and none was a boride or phosphide of an early transition metal.", "cautions": ["Some of these results are doubtful; see the notes after them."], "at_300_k_microohm_cm": 98.9, "at_other_broadenings_microohm_cm": {"0.05 eV": 100.0, "0.2 eV": 96.6, "0.4 eV": 95.8}, "notes_on_the_results": {"cautions": ["Among the 16 checked alloys that were calculated at under 100 µΩ cm, one constant did nearly as well as this method (27% against 24%), and so good a conductor can need a larger cell."]}}, "density_of_states": {"method": "Our sums over the same levels, in r²SCAN without spin, by our plane-wave PAW DFT code, each broadened by exp(−x²/s²) with s = 0.15 eV, and counting both spins.", "known_error": "It wasn't checked against measurements. A measured Sommerfeld coefficient is larger than the bare one, by the electrons' coupling to vibrations and spins.", "at_the_fermi_level_per_ev_and_atom": 1.3}, "run_times": ["r²SCAN ground state and Kubo–Greenwood sums in our DFT code (103 atoms): 261 s on 16 vCPUs (AMD EPYC)."]}